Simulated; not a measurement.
{"formula": "CaNi2Sb", "space_group": "R-3m", "property": "orbital make-up of the electronic states", "method": {"name": "r²SCAN, with Löwdin's projections of the states", "program": "our DFT code", "known_error": "In our tests on 61 crystals, our DFT code and VASP agreed within 0.05 eV on a centre and 1 point on a share nine times in ten, but another choice of orbitals often changes a share by 10 to 60% of itself, and typically moves a centre by 0.1 eV, or by 0.3 for an early metal's d and 0.7 for a metal's p."}, "notes": ["Our DFT code projects the states on free atoms' orbitals, made orthogonal by Löwdin's method, and our own script averages over energy, so counts and shares are approximate.", "A shell's centre is the mean energy of the middle 80% of its filled states, over all its element's atoms, and its marks are the means around their 10% and 90% points. Its count includes its share of the bonds, so a formally empty shell has one too.", "Energies are from the Fermi level, and states are counted down to −12 eV, or −17 for Sb 5s and Sb 5p. A shell may have gaps between its marks, so its centre is a mean and needn't be a level. Weight in a distant band can pull a mark far out, and the centre too.", "Densities of states are of both spins, and are converged to about 5%, except beside narrow peaks and in dips. Those at the Fermi level are averaged over about 0.1 eV, so beside a steep edge they take in its tail.", "The rest of the states lies in shells that aren't named, such as most elements' outer s, or in no orbital, as between the atoms. Most metals' empty p shells aren't projected on, so their neighbours' counts and shares take in part of that weight.", "The empty d shell of Ca is projected on for the shares, and not for the counts.", "The d shell of Ca is wide enough to take in part of the neighbours' states, so its weight at the Fermi level can be too high.", "These states are calculated without spin–orbit coupling, which would split Sb 5p."], "values": {"filled_shells": {"Ni 3d": {"electrons_per_atom": 9.1, "centre_eV": -1.72, "lower_mark_eV": -3.2, "upper_mark_eV": -0.8}, "Sb 5s": {"electrons_per_atom": 1.6, "centre_eV": -10.68, "lower_mark_eV": -11.4, "upper_mark_eV": -7.5}, "Sb 5p": {"electrons_per_atom": 4.1, "centre_eV": -4.07, "lower_mark_eV": -6.1, "upper_mark_eV": -1.1}}, "states_at_the_fermi_level_per_eV_per_atom": 0.56, "mean_states_per_eV_per_atom_in_ranges_from_the_fermi_level": {"−1.5 to 0 eV": 1.52, "−0.3 to 0 eV": 0.65, "0 to 0.3 eV": 0.4, "0 to 1.5 eV": 0.45}, "shares_at_the_fermi_level_percent": {"Ni 3d": 61, "Sb 5p": 20, "Ca 3d": 9, "Sb 5s": 1, "the rest": 10}, "states_at_the_fermi_level_per_eV_per_atom_of_its_element": {"Ca 3d": 0.2, "Ni 3d": 0.69, "Sb 5s": 0.016, "Sb 5p": 0.45}}, "structure": {"cell": {"a": 4.288, "c": 14.661}, "sites": [["Ca", "3a", 0, 0, 0], ["Ni", "6c", 0, 0, 0.1915], ["Sb", "3b", 0, 0, 0.5]], "relaxed_in": "r²SCAN", "starting_structure": "a calculated one from the Alexandria database"}, "ground_state": {"method": "r²SCAN", "program": "our DFT code", "energy_above_hull_meV_per_atom": 137, "magnetic_order": "none"}, "notes_on_the_results": {"notes": ["Within 1.5 eV of the Fermi level the density of states, per eV and atom and averaged over about 0.1 eV, is highest (4.09) at −1.10 eV. It stays above half of that from −1.28 to −0.93 eV. Within 1.5 eV of the Fermi level it is lowest (0.24) at +0.35 eV."]}, "run_times": {"this_property": ["Our DFT code, r²SCAN single point with density of states, 2 runs (4 atoms, 10×10×10 k-mesh, 18×18×18 k-mesh for the density of states): 64 to 65 s each on 4 vCPUs (Intel Xeon).", "Of these, the runs added for the analysis of the shells (methods run: r²SCAN) used 4.3 vCPU-minutes.", "Of these, the runs added for the analysis of the Fermi level (methods run: r²SCAN) used 4.3 vCPU-minutes.", "A calculation may also rest on runs that weren't added for it."]}}